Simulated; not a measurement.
{"formula": "C17H10N2O4", "space_group": "P-1", "property": "effective masses", "method": {"name": "r²SCAN+rVV10 without spin–orbit coupling or phonons, as the bare bands' conductivity masses, averaged over each edge's carriers at 300 K", "program": "The DFT code and BoltzTraP2 26.3.1"}, "notes": ["A carrier's mass is the harmonic mean over directions.", "The distance to the next band is the least at one k-point, among the states within 0.1 eV of the edge.", "A density-of-states mass gives the effective density of states at 300 K, and can lie under the conductivity mass where a band isn't parabolic.", "Values are capped at 50 mₑ. A heavier mass is only rough, and the interpolation's noise can make it far too light.", "Coordinates of k are in the reciprocal axes of the conventional cell.", "The remaining notes are on the crystal's structure and ground state.", "In a crystal of molecules, the gap in r²SCAN+rVV10 was typically 35 to 45% narrower than by G₀W₀ in our tests."], "values": {"electron_mass_mₑ": 15, "electron_masses_by_direction_mₑ": {"along a": 5.5, "at 8° from c": "over 50", "normal to the ac plane": "over 50"}, "electron_density_of_states_mass_mₑ": 10, "effective_density_of_conduction_states_at_300_K_per_cm3": 8.3e+20, "conduction_bottom_at": "zone-boundary point k = (0, 0, 0.5)", "distance_to_the_next_conduction_band_eV": 0.16, "hole_mass_mₑ": 7.0, "hole_masses_by_direction_mₑ": {"at 15° from a": 4.6, "at 17° from [101]": 5.5, "at 8° from the normal to the ac plane": 36}, "hole_density_of_states_mass_mₑ": 6.3, "effective_density_of_valence_states_at_300_K_per_cm3": 4e+20, "valence_top_at": "zone-boundary point k = (0, 0.5, −0.5)", "distance_to_the_next_valence_band_eV": 0.01}, "structure": {"cell": {"a": 7.449, "b": 9.189, "c": 10.185, "alpha": 104.75, "beta": 98.6, "gamma": 93.92}, "sites": [["C", "2i", 0.0124, 0.4233, 0.2176], ["C", "2i", 0.0499, 0.336, 0.0933], ["C", "2i", 0.0765, 0.6966, 0.0268], ["C", "2i", 0.1526, 0.5177, 0.7739], ["C", "2i", 0.1364, 0.8315, 0.5903], ["C", "2i", 0.1691, 0.4273, 0.3272], ["C", "2i", 0.1614, 0.8561, 0.4642], ["C", "2i", 0.2339, 0.2861, 0.1193], ["C", "2i", 0.1991, 0.942, 0.7142], ["C", "2i", 0.2444, 0.6387, 0.0193], ["C", "2i", 0.2514, 0.9936, 0.4672], ["C", "2i", 0.2813, 0.5502, 0.8951], ["C", "2i", 0.2969, 0.0541, 0.3534], ["C", "2i", 0.2926, 0.0801, 0.7165], ["C", "2i", 0.3175, 0.1026, 0.5911], ["C", "2i", 0.4114, 0.2343, 0.56], ["C", "2i", 0.4514, 0.2975, 0.3371], ["H", "2i", 0.0491, 0.7686, 0.122], ["H", "2i", 0.0705, 0.7229, 0.5902], ["H", "2i", 0.1134, 0.7698, 0.3682], ["H", "2i", 0.183, 0.4533, 0.6765], ["H", "2i", 0.1776, 0.9205, 0.811], ["H", "2i", 0.3477, 0.6646, 0.1116], ["H", "2i", 0.3428, 0.1641, 0.8134], ["H", "2i", 0.4129, 0.5075, 0.891], ["H", "2i", 0.4644, 0.6044, 0.5917], ["H", "2i", 0.5278, 0.2382, 0.2605], ["O", "2i", 0.1894, 0.4853, 0.4504], ["O", "2i", 0.2597, -0.0014, 0.2302], ["O", "2i", 0.3213, 0.215, 0.0394], ["O", "2i", 0.4893, 0.3505, 0.6396], ["N", "2i", 0.294, 0.3419, 0.2622], ["N", "2i", 0.3944, 0.1973, 0.4162]], "relaxed_in": "r²SCAN+rVV10", "starting_structure": "a measured one from the Crystallography Open Database"}, "ground_state": {"method": "r²SCAN+rVV10", "program": "dft", "energy_above_hull_meV_per_atom": 226, "magnetic_order": "none"}, "notes_on_the_results": {"notes": ["The conduction band comes within 0.02 eV of its bottom at the zone-boundary point k = (0, 0.5, −0.5) too.", "Electrons, whose edge lies at the zone-boundary point k = (0, 0, 0.5): 5.50 mₑ along a, 77 at 8° from c and 380 normal to the ac plane, with a harmonic mean of 15.2. Their band comes within 0.02 eV of that edge at the zone-boundary point k = (0, 0.5, −0.5), where the gap counts as direct. Their density-of-states mass, with all bands and valleys, is 10.3 mₑ. At the edge's own wavevector, the next band lies 0.31 eV higher. Among the states within 0.1 eV of the edge, that vertical distance falls to about 0.16 eV.", "The remaining notes are on the crystal's structure and ground state.", "Its volume ends 7% smaller than in the measured structure from which it began. The calculation leaves out thermal and zero-point expansion."], "on_the_method": {"known_error": "We have no test on crystals of molecules or on bands as narrow as its electrons' and holes', whose masses depend strongly on the functional, and whose real carriers often hop as small polarons."}}, "run_times": {"this_property": ["r²SCAN+rVV10 single point with band energies, 5 runs (66 atoms, 18 k-points): from 18 s (bands at 14 k-points) to 92 s (bands at 285 k-points) on 16 vCPUs (Intel Xeon), summing to 5.2 min.", "BoltzTraP2, band interpolation and Boltzmann transport (66 atoms, 12 bands, 321 irreducible k-points): 7 s on 4 vCPUs (AMD EPYC).", "Together these used 84 vCPU-minutes."]}}